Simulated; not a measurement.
{"step": "C2H5* → CH3CH* + H*", "face": "Cu(111)", "about": "Part of a network of reactions for the thermal atomic layer deposition of Cu on itself. The slab was cut from the crystal at rev-vdW-DF2's lattice (a = 3.608 Å), and is 6.2 Å thick, with its lowest 50% of atoms held. In rev-vdW-DF2's tests of this slab with Cl, CO and an adatom, a finer k-mesh than the energies' moved an energy of adsorption by up to 0.02 eV (1.4%), a wider cell (where the site was the same) by 0.03 eV (2.2%), and more held layers by 0.04 eV (3.0%), where the percentages are of those energies' mean size.", "method": "Plane-wave PAW DFT in our DFT code. rev-vdW-DF2 made the structures and vibrations, from starts that learned potentials proposed, and r²SCAN+rVV10, optB88-vdW and RPBE are single points on those structures. optB88-vdW is close kin to rev-vdW-DF2, so their agreement shows little, and RPBE has no dispersion, so it binds large fragments too weakly. A star marks what is adsorbed. Each fragment is alone in its cell on a clean face, where a film that grows is crowded and rough. Energies are electronic, with no zero-point energy unless they say so. The slab is Cu64, with its lowest 32 atoms held, in a cell of 0.90 nm² by 22.5 Å, with a dipole correction. Its k-mesh is 2×2 shifted for structures and 4×4 shifted for energies, which are extrapolated from a Gaussian smearing of 0.2 eV. Each energy had a search for lower electronic states. rev-vdW-DF2's also tested for a magnet, and the other methods have spin only where it found one. Wavenumbers are with the slab held still, so by the reduced mass the stretch of a bond to one of its atoms is too low, by up to about half where that atom is much the lighter. Reactants and products are each at their lowest found, and apart, from runs that aren't among those timed here. Atoms count as bonded within 1.22 times the sum of their covalent radii plus 0.1 Å, and hollows of different stacking aren't told apart.", "search": "The learned potential PET-MAD began 18 scans and 40 guesses with the bonds half made, and refined the lowest, which it also tried at 24 other places. Another learned potential climbed from 32 copies of the lowest tops. DFT tried 3 of the lowest paths, and a lower one may exist. Moves between sites and conformers are taken to be faster than the step. One calculator jumped between all these structures, which is the likely cause of any warning on its trajectory's energy.", "known_errors": ["Against 15 barriers of small molecules on Ru, Rh, Ir and NiAl, derived from measurements (three are those of functionals that match molecular beams, one of them RPBE), the mean absolute error was 0.41 eV (46% of the mean size) in rev-vdW-DF2, 0.50 (55%) in r²SCAN+rVV10, 0.35 (39%) in optB88-vdW and 0.16 (18%) in RPBE. On average rev-vdW-DF2 put the 7 from the gas 0.56 eV (77%) too low, the 5 splittings on the surface 0.29 eV (31%) too low and the 3 recombinations 0.28 eV (22%) too high. In rev-vdW-DF2, 29 differences between them of over 0.2 eV (0.87 on average) were 58% off, and 86% had the right sign. So rev-vdW-DF2 missed our pass mark (0.2 eV and 25%, with differences under 50% off and 85% right in sign). RPBE met it. Trends between faces are barely tested. No measured case had a halogen, a precursor or a large ligand, or was on Mo or a silicide.", "A random 162 steps were searched again on PET-MAD alone, about three times as hard and from another seed. In rev-vdW-DF2 its top was over 0.1 eV lower (about 14% of a typical barrier) in 24, and that much higher in 11. Only 10 of the lower ones were converged saddles that lead to the products, and those were at most 0.5 eV lower.", "As a test of the program alone, VASP made r²SCAN+rVV10 single points on the same structures for 1099 steps of smaller fragments without spin. Its barriers differed from our DFT code's by a mean 0.004 eV (0.6% of their mean size), and by at most 0.03."], "outcome": "The top is a saddle that was converged on DFT's forces, with a negative curvature along its mode. DFT relaxations from its two sides gave the structures before and after it. Those could stop at 0.05 eV/Å, so either may be a shelf and no true minimum.", "top_above_the_reactants_eV": {"rev-vdW-DF2": 1.13, "r²SCAN+rVV10": 1.09, "optB88-vdW": 1.21, "RPBE": 1.24, "range": "0.15 eV, 13% of their mean size (0.12 eV without RPBE)"}, "reaction_energy_eV": {"rev-vdW-DF2": 0.64, "r²SCAN+rVV10": 0.53, "optB88-vdW": 0.72, "RPBE": 0.73, "range": "0.20 eV, 31% of their mean size (0.19 eV without RPBE)", "signs": "agree"}, "rates": {"about": "By transition-state theory, at kT/h over the highest in free energy of the top and the two sides, with no tunnelling, diffusion or count of equivalent paths. Where two fragments meet, a constant is per site, and is to be multiplied by both coverages. The adsorbate's atoms vibrate harmonically on a rigid slab, with imaginary modes and those under 50 cm⁻¹ raised to that, which understates the entropy of what is loosely bound.", "°C": [200, 300, 400], "forward": {"rev-vdW-DF2_zero_point_change_to_the_top_eV": -0.17, "rev-vdW-DF2_prefactor_over_the_top_at_300_°C_per_s": "3.3e+12", "log10_rate_constant_per_s": {"rev-vdW-DF2": [2.2, 4.0, 5.3], "r²SCAN+rVV10": [2.6, 4.4, 5.6], "optB88-vdW": [1.3, 3.3, 4.7], "RPBE": [1.0, 3.0, 4.5], "range": [1.6, 1.4, 1.1], "range_without_RPBE": [1.3, 1.1, 0.9]}}, "backward": {"rev-vdW-DF2_zero_point_change_to_the_top_eV": -0.02, "rev-vdW-DF2_prefactor_over_the_top_at_300_°C_per_s": "1.1e+13", "log10_rate_constant_per_s": {"rev-vdW-DF2": [8.0, 8.9, 9.6], "r²SCAN+rVV10": [7.2, 8.3, 9.0], "optB88-vdW": [7.9, 8.9, 9.5], "RPBE": [7.8, 8.7, 9.4], "range": [0.8, 0.6, 0.6], "range_without_RPBE": [0.8, 0.6, 0.6]}}}, "in_rev-vdW-DF2": {"apart": {"C2H5*": "C to 2 Cu", "CH3CH*": "C to 3 Cu", "H*": "H to 3 Cu"}, "along_the_path": {"before": {"eV_against_the_top_on_the_structures_mesh": -1.08, "parting_C1–H2_Å": 1.12, "bonded": "C to 2 Cu"}, "top": {"eV_against_the_top_on_the_structures_mesh": 0.0, "parting_C1–H2_Å": 1.83, "bonded": "C to 3 Cu; H to 1 Cu"}, "after": {"eV_against_the_top_on_the_structures_mesh": -0.38, "parting_C1–H2_Å": 2.84, "bonded": "C to 3 Cu; H to 3 Cu"}}, "at_the_top": {"bonds_to_the_slab_Å": {"C1–Cu(s)": [2.02, 2.05, 2.34], "H2–Cu(s)": [1.59]}, "own_bonds_Å": {"C1–H3": 1.11, "C1–C4": 1.52, "C4–H5": 1.1, "C4–H6": 1.1, "C4–H7": 1.1}, "bader_charge_e": -0.41, "bader_charges_e": {"C1": -0.37, "H2": -0.13, "H3": 0.0, "C4": 0.04, "H5": 0.02, "H6": 0.0, "H7": 0.03}, "work_function_eV": {"clean": 5.02, "with_it": 4.49}, "d_band_centre_of_the_bonded_atoms_when_clean_eV": -2.44, "largest_move_of_a_slab_atom_Å": 0.12, "wavenumbers_cm-1": "798i 68 119 178 212 236 402 540 847 919 955 997 1264 1332 1407 1421 1434 2800 2906 2957 2991", "structure_Å": "C1 0.00 0.00 1.57; H2 -1.19 -1.35 1.21; H3 -0.91 0.53 1.92; C4 0.79 -0.38 2.81; H5 0.18 -0.96 3.52; H6 1.69 -0.97 2.57; H7 1.11 0.54 3.33; Cu(s) -0.08 -1.34 0.06; Cu(s) -1.40 0.97 -0.03; Cu(s) 1.14 0.88 0.11"}}, "run_times": ["a search for a fragment's poses with the learned potential PET-MAD (71 atoms): 153 s on 16 vCPUs (AMD EPYC).", "a search for a step's saddles with the learned potential PET-MAD (71 atoms): 522 s on 16 vCPUs (AMD EPYC).", "rev-vdW-DF2 search for a saddle and its ends in our DFT code, with the learned potential PET-MAD choosing the steps (71 atoms): 1,047 s on 16 vCPUs (Intel Xeon).", "rev-vdW-DF2 relaxation of a slab in our DFT code (64 atoms): 33 s on 16 vCPUs (AMD EPYC).", "rev-vdW-DF2 single point on a slab in our DFT code, with a search for lower electronic states, 3 runs (64 to 71 atoms): 61 to 1,207 s each on 16 vCPUs (AMD EPYC, Intel Xeon).", "r²SCAN+rVV10 single point on a slab in our DFT code, with a search for lower electronic states, 2 runs (64 to 71 atoms): 156 to 290 s each on 16 vCPUs (AMD EPYC, Intel Xeon).", "optB88-vdW single point on a slab in our DFT code, with a search for lower electronic states, 2 runs (64 to 71 atoms): 51 to 71 s each on 16 vCPUs (AMD EPYC).", "RPBE single point on a slab in our DFT code, with a search for lower electronic states, 2 runs (64 to 71 atoms): 42 to 66 s each on 16 vCPUs (AMD EPYC).", "searches for saddles and their ends with a learned potential, and not DFT (71 atoms): 10 s on one shared H100.", "rev-vdW-DF2 force constants of an adsorbate by finite differences in our DFT code, 2 runs (71 atoms): 443 to 565 s each on 16 vCPUs (Intel Xeon)."]}